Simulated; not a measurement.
{"formula": "FrTlH", "space_group": "R-3m", "property": "band gap", "method": {"name": "HSE06, without phonons or spin–orbit coupling, but for the values that name the coupling", "program": "dft", "known_error": "In our tests HSE06 closed several narrow gaps, of up to 0.3 eV, and an optical one of 0.75 eV. A zero can also be false where the real crystal has a lower symmetry."}, "notes": ["The change that spin–orbit coupling makes to the gap is from HSE06 made self-consistent with it.", "A gap that the coupling opens usually lies between inverted bands.", "The remaining notes are on the crystal's structure and ground state.", "Nearly all the compounds of Fr from which the hull is built are copies of like elements' compounds, so a missing competing phase is likelier than usual.", "The ground state's two gaps alone don't show whether spin–orbit coupling has inverted the bands."], "caution": "The crystal's structure or ground state is in some doubt; see the notes after the results.", "structure": {"cell": {"a": 5.427, "c": 23.309}, "sites": [["Fr", "6c", 0, 0, 0.1025], ["Tl", "6c", 0, 0, 0.3273], ["H", "6c", 0, 0, 0.2412]], "relaxed_in": "r²SCAN+rVV10", "starting_structure": "a guess, made by putting other elements into another crystal's structure, with its cell estimated from like compounds, by learned potentials and a fit to DFT's volumes"}, "values": {"band_gap_eV": 0.0, "band_gap_with_spin_orbit_eV": 0.76}, "ground_state": {"method": "r²SCAN+rVV10", "program": "dft", "energy_above_hull_meV_per_atom": 0, "band_gap_eV": 0.0, "band_gap_with_spin_orbit_eV": 0.53, "magnetic_order": "none"}, "notes_on_the_results": {"notes": ["The valence and conduction bands overlap, by at least 0.05 eV.", "The remaining notes are on the crystal's structure and ground state.", "The ground state's bands, in r²SCAN+rVV10, touch or overlap only slightly, and that functional can close a real gap."]}, "run_times": {"this_property": ["HSE06 single point with band energies (6 atoms, 108 k-points, bands at 5 k-points): 51 s on 16 vCPUs (Intel Xeon).", "HSE06+SOC single point with band energies, 4 runs (6 atoms, 108 k-points): from 1.9 h (bands at 3 k-points) to 2.8 h (bands at 11 k-points) on 32 vCPUs (Intel Xeon), summing to 9.3 h.", "Together these used 297 vCPU-hours."]}}